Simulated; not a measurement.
{"title": "H• breaking the last Si–Si back bond of (*Si)SiF₃, on Si(111), with one H on each top Si atom", "sort": "a radical's attack on the last back bond", "process": "chemical etching, by neutral molecules or atoms in a vacuum, with no ions, light or solvent", "equation": "(*Si)SiF₃ + H(g) → *Si• + SiHF₃(g)", "notation": "A star marks an atom that is bound to the rest of the solid, a dot a dangling bond, and (g) one molecule or atom in the gas.", "surface": "Si(111), with one H on each top Si atom. In place of one H, a further Si atom with F, F and F was bound to the surface.", "molecules": ["H, hydrogen atom"], "series": [{"series": "A radical breaks one of a surface atom's bonds (the surface: Si(111), with one H on each top Si atom; the site: 1; the bond: to *Si (a back bond); the atom's end groups: F₃; the atom's bonds to the solid: 1; the atom that the radical attacks: the reacting one; the added atom: Si)", "what_changes": "the etchant", "here": "H"}, {"series": "A radical breaks one of a surface atom's bonds (the etchant: H; the surface: Si(111), with one H on each top Si atom; the site: 1; the bond: to *Si (a back bond); the atom's bonds to the solid: 1; the atom that the radical attacks: the reacting one; the added atom: Si)", "what_changes": "the atom's end groups", "here": "F₃"}], "method": {"slab": "The slab was cut from the bulk crystal, with 3 bilayers and an H-capped back. The lowest bilayer and its H are held. For this record DFT relaxed all but the 27 held atoms of the slab's 75 (Si₅₅H₁₇F₃), in a periodic cell of 11.53 by 11.53 Å at 120° (1.15 nm²) that is 27.5 Å high.", "dft": "Plane-wave PAW DFT, with a cutoff of 570 eV (around which the plane waves fade out), a 2×2 mesh of k-points shifted from Γ by 0.5 and 0.5 of a step, Gaussian smearing of 0.01 eV and a dipole correction. Each gas is one molecule in a box, at the same cutoff. Structures were converged on r²SCAN+rVV10's own forces, to 0.03 eV/Å unless a doubt says otherwise, by our optimiser, in which a learned potential only chooses the next point. Each energy is then a single point with a search for lower electronic states, magnetic ones included. The values in HSE06-D3(BJ), rev-vdW-DF2 and RPBE are such single points on r²SCAN+rVV10's structures, and not those methods' own minima or saddles. RPBE has no dispersion term, so can put a state that dispersion binds, as it does a large adsorbed molecule, far too high. The values on a finer k-mesh are single points on the same structures.", "search": "Paths were searched with the potential PET-MAD (PET-MAD-S 1.6, learned from r²SCAN without spin), with D3(BJ) added. From 1 choice of reacting atoms it relaxed 124 poses with the bonds half made, tried to climb from 6 of them to saddles, and drove the bonds from 10 other starts, and found 14 paths, repeats included. The lowest paths, if any, were then tried in DFT. A lower path, or another reaction altogether, may exist. Any barrier between the gas and the path's start wasn't searched for in DFT. Beside those counts, a second search from 22 new starts, with another learned potential, offered DFT one further path. Paths that begin after some other reaction were refused. The lowest product was also sought by a second search, from new starts. Those searches gave DFT a path over a saddle, with its top at +0.56 eV from the reactants apart in r²SCAN+rVV10. In a further try DFT led the etchant to the bond along 5 open lines, which PET-MAD had helped to choose. On a line, one of the etchant's atoms was held near points 0.2 Å apart while the rest relaxed roughly, and was then let go. Saddles were sought freely from the humps of any line that ended as asked. Of 5 starts, 4 gave the step's new bonds with no other change, and 1 took the etchant to another atom or bond. The path that is given came from that try.", "clusters": "A value “on a cluster” is the slab's in HSE06-D3(BJ), plus the named method's less HSE06-D3(BJ)'s on H10F3Si5, which is cut from each structure around the reacting atoms, with H on its 9 cut bonds. A gas is its own cluster. Those runs are the DFT code's, all-electron and scalar-relativistic, with the functionals in x2c-TZVPPall with added diffuse functions, and with no counterpoise correction. CCSD(T) is on restricted Hartree–Fock orbitals, with a frozen core and frozen natural orbitals, in x2c-TZVPPall, and MP2 adds the step to x2c-QZVPPall with diffuse functions, without extrapolating. Whatever the cluster leaves out, such as most of a molecule's binding by dispersion, stays the hybrid's. As a test of the cut, the change from r²SCAN+rVV10 to HSE06-D3(BJ) in the reaction energy differs by 0.02 eV between cluster and slab, or 1% of that value.", "zero_point_terms": "They are harmonic, from the vibrations of 9 atoms at and around the reacting bonds, with all the others held.", "warnings": "The optimiser's points go through the program's interface for dynamics, which can warn of a trajectory's energy whenever the search jumps to an unrelated structure. A real change of electronic state at a given structure shows against its single point, and is then listed as a doubt."}, "known_errors": ["For five abstractions of H from silanes and germane by H or Br atoms in the gas, whose measured activation energies are 0.03 to 0.22 eV, r²SCAN+rVV10 and HSE06-D3(BJ) gave no barrier, and CCSD(T) on r²SCAN+rVV10's paths was 67% too low, so all missed our mark. The highest step of one atom's removal didn't predict the measured activation energies of eight whole etches of Si and SiO₂, and missed our mark. Three of those, all by halogens or their atoms, had a stage for which no path to a stable product was found, and the other five were off by 0.8 eV on average (about 80%).", "In a random 44 steps with a whole barrier, a harder search from another seed moved that by a mean 0.04 eV (3%), and lowered no highest saddle by over 0.05 eV, but in two it found only a barrier 0.3 or 0.5 eV (5 or 48%) higher. Of eight with a partial or stray path, it lowered one by 1.05 eV (75% of those barriers' mean). Of 11 with no barrier, it gave a saddle in one. ", "Energies are electronic ones, extrapolated to no smearing, with no zero-point, thermal or entropy terms and no spin–orbit coupling. They hold for this slab and coverage, and the slab's size wasn't varied for this case."], "doubts": ["Semilocal DFT spreads an unpaired electron too widely, which usually lowers a radical's barriers, and can remove them."], "reacting_bonds": {"mechanism_searched": "The radical binds to the reacting Si atom, and the bond parts. An attack on the bond's other atom is another step.", "site_and_mechanism": "directly", "bonds_to_form": ["Si72–H76"], "bonds_to_break": ["Si72–Si46"]}, "outcome": "No barrier was found along this path. DFT followed it to the reacted state. It starts 0.05 eV below the reactants apart, with the gas's nearest atom 2.7 Å from one of the surface's. The etchant was led in along one line, and was let go 2.0 Å from the atom at which it was aimed. From any point to a later one the energy rose by no more than 0.02 eV. The step's largest rise is from the path's end to the products apart. A free etchant may well be drawn to another atom first.", "values": [{"quantity": "barrier from the path's start to its end", "definition": "No saddle was found, in r²SCAN+rVV10. The other methods didn't test that.", "eV": {"r²SCAN+rVV10": 0.0}}, {"quantity": "largest rise", "definition": "Each method's own largest rise from one state to a later one, between the reactants and the products, among the states that it calculated. In r²SCAN+rVV10 it's from the path's end to the products apart.", "eV": {"r²SCAN+rVV10": 0.2, "CCSD(T) on a cluster": 0.21, "HSE06-D3(BJ)": 0.28, "rev-vdW-DF2": 0.2, "RPBE": 0.0, "ωB97M-V on a cluster": 0.23, "r²SCAN+rVV10 on a finer k-mesh": 0.2}, "agreement": "The slab's 3 methods with dispersion span 0.08 eV, or 40% of r²SCAN+rVV10's value.", "zero_point_term_to_add_eV": {"r²SCAN+rVV10": -0.01}}, {"quantity": "reaction energy", "definition": "The energy of the products apart less that of the reactants apart. It's negative where the step releases energy. The surface after was relaxed from this path's end, and may not be in its lowest form.", "eV": {"r²SCAN+rVV10": -1.05, "CCSD(T) on a cluster": -1.06, "HSE06-D3(BJ)": -0.89, "rev-vdW-DF2": -1.12, "RPBE": -1.39, "ωB97M-V on a cluster": -0.99, "r²SCAN+rVV10 on a finer k-mesh": -1.05}, "agreement": "The slab's 3 methods with dispersion agree on the sign, and span 0.23 eV, or 22% of r²SCAN+rVV10's value. RPBE, without dispersion, has the same sign as r²SCAN+rVV10.", "zero_point_term_to_add_eV": {"r²SCAN+rVV10": 0.21}}, {"quantity": "reaction energy before anything leaves", "definition": "The energy of the path's end less that of the reactants apart.", "eV": {"r²SCAN+rVV10": -1.25, "CCSD(T) on a cluster": -1.27, "HSE06-D3(BJ)": -1.17, "rev-vdW-DF2": -1.32, "RPBE": -1.3, "ωB97M-V on a cluster": -1.22, "r²SCAN+rVV10 on a finer k-mesh": -1.25}, "agreement": "The slab's 3 methods with dispersion agree on the sign, and span 0.15 eV, or 12% of r²SCAN+rVV10's value. RPBE, without dispersion, has the same sign as r²SCAN+rVV10.", "zero_point_term_to_add_eV": {"r²SCAN+rVV10": 0.22}}, {"quantity": "desorption energy of what leaves", "definition": "The energy of the products apart less that of the path's end. It includes the surface's relaxation afterwards, and no barrier to it was searched for.", "eV": {"r²SCAN+rVV10": 0.2, "CCSD(T) on a cluster": 0.21, "HSE06-D3(BJ)": 0.28, "rev-vdW-DF2": 0.2, "RPBE": -0.08, "ωB97M-V on a cluster": 0.23, "r²SCAN+rVV10 on a finer k-mesh": 0.2}, "agreement": "The slab's 3 methods with dispersion agree on the sign, and span 0.08 eV, or 40% of r²SCAN+rVV10's value. RPBE, without dispersion, has the opposite sign to r²SCAN+rVV10.", "zero_point_term_to_add_eV": {"r²SCAN+rVV10": -0.01}}], "notes": ["A separate search over sites and conformers found no product of this equation alone that lies more than 0.05 eV below this path's."], "states": {"about": "All of these are r²SCAN+rVV10's, unless a key names another method. An atom's number is its place in the cell, and a bonded neighbour is any atom within about 1.3 times the sum of the covalent radii, which at a saddle can be a mere contact. Energies count from the surface before the step, with any arriving gas far away. Stiff vibrations are the harmonic ones above 1300 cm⁻¹, of the atoms around the reacting bonds alone. Bader's charges are left out where their basins were doubtful, and on a slab with covalent bonds between like atoms, where their signs can mislead. Löwdin's are on another scale, and are too positive by the electrons that their orbitals miss, as their mean shows. Atoms' moments are Hirshfeld's. A slab's gap and edges are those of the whole thin slab at its k-points, surface states and underside included, so they aren't the material's own. Those points omit Γ, so they can overstate even the slab's gap, and serve only to compare states. Where a molecule has no bound empty level, its LUMO is a state of its box. The dipole is the whole cell's, and is positive where its positive end is on top.", "in_order": [{"state": "the surface before the step", "is": "a minimum", "lengths_Å": {"Si72–Si46": 2.32}, "bonded_neighbours_Å": {"Si46": "Si72 2.32, Si37 2.35, Si45 2.35, Si43 2.35", "Si72": "F75 1.58, F73 1.58, F74 1.58, Si46 2.32"}, "loewdin_charges_e": {"Si46": -0.08, "Si72": 1.71, "mean of all atoms": 0.04}, "gap_eV": {"r²SCAN+rVV10": 1.42, "HSE06-D3(BJ)": 1.85}, "band_edges_from_the_vacuum_eV": {"r²SCAN+rVV10": {"highest_filled": -5.47, "lowest_empty": -4.05}, "HSE06-D3(BJ)": {"highest_filled": -5.73, "lowest_empty": -3.88}}, "dipole_e_Å": -0.27}, {"state": "the arriving gas", "is": "an atom of H", "bonded_neighbours_Å": {"H76": "none"}, "loewdin_charges_e": {"H76": 0.0, "mean of all atoms": 0.0}, "moments_muB": {"molecule": 1.0, "H76": 1.0}}, {"state": "the path's start", "is": "no minimum, but the outer end of the line along which the etchant was led", "energy_eV": -0.05, "lengths_Å": {"Si72–H76": 3.56, "Si72–Si46": 2.32}}, {"state": "the path's end", "is": "a minimum", "energy_eV": -1.25, "lengths_Å": {"Si72–H76": 1.46, "Si72–Si46": 3.69}, "stiff_vibrations_per_cm": [2349], "bonded_neighbours_Å": {"Si46": "Si43 2.33, Si45 2.33, Si37 2.33", "Si72": "H76 1.46, F74 1.57, F75 1.57, F73 1.57", "H76": "Si72 1.46"}, "loewdin_charges_e": {"Si46": 0.02, "Si72": 1.84, "H76": -0.14, "mean of all atoms": 0.04}, "moments_muB": {"cell": 1.0, "Si46": 0.54}, "gap_eV": {"r²SCAN+rVV10": 1.07, "HSE06-D3(BJ)": 1.46}, "dipole_e_Å": -0.12}, {"state": "the surface after the step", "is": "a minimum", "bonded_neighbours_Å": {"Si46": "Si37 2.33, Si45 2.33, Si43 2.33"}, "loewdin_charges_e": {"Si46": 0.03, "mean of all atoms": 0.04}, "moments_muB": {"cell": 1.0, "Si46": 0.59}, "gap_eV": {"r²SCAN+rVV10": 1.12, "HSE06-D3(BJ)": 1.5}, "band_edges_from_the_vacuum_eV": {"r²SCAN+rVV10": {"highest_filled": -5.05, "lowest_empty": -3.93}, "HSE06-D3(BJ)": {"highest_filled": -5.28, "lowest_empty": -3.77}}, "dipole_e_Å": 0.0}, {"state": "the leaving gas", "is": "a molecule of SiHF₃", "lengths_Å": {"Si72–H76": 1.46}, "stiff_vibrations_per_cm": [2357], "bonded_neighbours_Å": {"Si72": "H76 1.46, F75 1.57, F74 1.57, F73 1.57", "H76": "Si72 1.46"}, "loewdin_charges_e": {"Si72": 1.88, "H76": -0.13, "mean of all atoms": 0.06}, "homo_lumo_gap_eV": {"r²SCAN+rVV10": 9.86, "HSE06-D3(BJ)": 10.46}}]}, "structures": {"about": "Positions in Å of the reacting groups and the atoms that hold them, with the vacuum along +z. The minima and saddles are r²SCAN+rVV10's. The slab is periodic in its plane, so two bonded atoms may be printed a cell apart.", "the path's start": "Si37 5.78 5.56 13.76; Si43 1.91 5.56 13.76; Si45 3.84 2.20 13.77; Si46 3.85 4.44 14.48; Si72 3.84 4.45 16.79; F73 5.12 3.74 17.40; F74 3.82 5.92 17.38; F75 2.59 3.70 17.39; H76 1.34 6.37 18.45", "the path's end": "Si37 5.78 5.55 13.77; Si43 1.91 5.55 13.77; Si45 3.85 2.21 13.77; Si46 3.84 4.44 14.43; Si72 4.23 4.60 18.10; F73 5.32 3.64 17.50; F74 4.47 4.68 19.65; F75 2.81 3.95 17.87; H76 4.31 5.93 17.51"}, "run_times": ["relaxations with the learned potential PET-MAD and D3(BJ) (75 atoms): 60 s on 8 vCPUs (AMD EPYC).", "r²SCAN+rVV10 relaxation, with the learned potential PET-MAD choosing the steps, 8 runs (71 to 76 atoms): 26 to 611 s each on 16 vCPUs (AMD EPYC, Intel Xeon).", "r²SCAN+rVV10 single point, with a search for lower electronic states, 14 runs (71 to 76 atoms): 44 to 314 s each on 16 vCPUs (AMD EPYC, Intel Xeon).", "search for the step's paths with the learned potential PET-MAD and D3(BJ) (76 atoms): 937 s on 16 vCPUs (Intel Xeon).", "starts for a second search with the learned potential PET-MAD and D3(BJ) (76 atoms): 81 s on 8 vCPUs (AMD EPYC).", "searches for saddles and their ends with a learned potential, and not DFT (76 atoms): 58 s on one shared H100.", "single points on a second search's paths with the learned potential PET-MAD and D3(BJ) (76 atoms): 26 s on 4 vCPUs (AMD EPYC).", "r²SCAN+rVV10 relaxation of a molecule in the DFT code, with the learned potential PET-MAD choosing the steps, 4 runs (1 to 5 atoms): 26 to 107 s each on 8 vCPUs (AMD EPYC, Intel Xeon).", "r²SCAN+rVV10 single point of a molecule in the DFT code, with a search for lower electronic states, 6 runs (1 to 5 atoms): 26 to 66 s each on 8 vCPUs (AMD EPYC, Intel Xeon).", "r²SCAN+rVV10 search for saddles and their ends in the DFT code, with the learned potential PET-MAD choosing the steps (76 atoms): 3,096 s on 16 vCPUs (AMD EPYC).", "search for the lowest product with the learned potential PET-MAD and D3(BJ) (76 atoms): 58 s on 16 vCPUs (AMD EPYC).", "first guesses at the step's saddles with the learned potential PET-MAD and D3(BJ) (76 atoms): 93 s on 16 vCPUs (AMD EPYC).", "relaxations with a learned potential, and not DFT (71 atoms): 4 s on one shared H100.", "checks of the proposed structures with the learned potential PET-MAD and D3(BJ) (76 atoms): 20 s on 8 vCPUs (Intel Xeon).", "rev-vdW-DF2 single point of a molecule in the DFT code, with a search for lower electronic states, 2 runs (1 to 5 atoms): 14 to 15 s each on 8 vCPUs (AMD EPYC).", "RPBE single point of a molecule in the DFT code, with a search for lower electronic states, 2 runs (1 to 5 atoms): 9 s each on 8 vCPUs (AMD EPYC).", "HSE06-D3(BJ) single point of a molecule in the DFT code, with a search for lower electronic states, 2 runs (1 to 5 atoms): 10 to 18 s each on 8 vCPUs (AMD EPYC).", "rev-vdW-DF2 single point, with a search for lower electronic states (75 atoms): 37 s on 16 vCPUs (AMD EPYC).", "RPBE single point, with a search for lower electronic states (75 atoms): 41 s on 16 vCPUs (AMD EPYC).", "HSE06-D3(BJ) single point, with a search for lower electronic states (75 atoms): 17 s on one H100.", "rev-vdW-DF2 single points on 4 structures in the DFT code, with a search for lower electronic states (76 atoms): 531 s on 16 vCPUs (Intel Xeon).", "RPBE single points on 4 structures in the DFT code, with a search for lower electronic states (76 atoms): 564 s on 16 vCPUs (AMD EPYC).", "HSE06-D3(BJ) single points on 4 structures in the DFT code, with a search for lower electronic states (76 atoms): 72 s on one H200.", "r²SCAN+rVV10 single points on 4 structures in the DFT code, with a search for lower electronic states (76 atoms): 1,193 s on 16 vCPUs (AMD EPYC).", "r²SCAN+rVV10 force constants by finite differences in the DFT code, 7 runs (71 to 76 atoms): 305 to 1,596 s each on 16 vCPUs (AMD EPYC, Intel Xeon).", "r²SCAN+rVV10 force constants by finite differences in the DFT code, 2 runs (1 to 5 atoms): 32 to 77 s each on 8 vCPUs (AMD EPYC).", "search for open lines to the bond with the learned potential PET-MAD and D3(BJ) (76 atoms): 246 s on 16 vCPUs (AMD EPYC).", "r²SCAN+rVV10 search for a direct attack in the DFT code, with the learned potential PET-MAD choosing the steps, 5 runs (76 atoms): 588 to 5,179 s each on 16 vCPUs (AMD EPYC, Intel Xeon).", "rev-vdW-DF2 single points on 2 structures in the DFT code, with a search for lower electronic states (76 atoms): 243 s on 16 vCPUs (Intel Xeon).", "RPBE single points on 2 structures in the DFT code, with a search for lower electronic states (76 atoms): 140 s on 16 vCPUs (AMD EPYC).", "HSE06-D3(BJ) single points on 2 structures in the DFT code, with a search for lower electronic states (76 atoms): 750 s on 16 vCPUs (Intel Xeon).", "r²SCAN+rVV10 single points on 2 structures in the DFT code, with a search for lower electronic states (76 atoms): 642 s on 16 vCPUs (Intel Xeon).", "single points of a molecule or a capped cluster in HSE06-D3(BJ), ωB97M-V, r²SCAN+rVV10, in a triple-zeta basis, in the DFT code, 5 runs (1 to 18 atoms): 4 to 64 s each on 8 vCPUs (AMD EPYC, Intel Xeon).", "CCSD(T) of a molecule or a capped cluster in a triple-zeta basis, with MP2 in a quadruple-zeta one, in the DFT code, 2 runs (17 to 18 atoms): 46 to 536 s each on 16 vCPUs (AMD EPYC, Intel Xeon).", "CCSD(T) of a molecule or a capped cluster in a triple-zeta basis, with MP2 in a quadruple-zeta one, in the DFT code, 3 runs (1 to 13 atoms): 3 to 334 s each on 8 vCPUs (AMD EPYC, Intel Xeon)."]}